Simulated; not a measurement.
{"formula": "TaPt6Cu", "space_group": "P4/mmm", "property": "relaxed structure and formation energy", "method": {"name": "r²SCAN", "program": "our DFT code", "known_error": "On alloys and other crystals with few anions or none in our tests, it missed measured formation enthalpies by 0.05 eV per atom and volumes by 1.5% on average. Its competing phases and elements may have used any of our builds. Put on one zero, their energies agreed within 0.13 meV per atom in nine of ten, but about one magnetic run in fifty ended in another state."}, "notes": ["A learned potential took the relaxation's first steps, and DFT finished it. No distortion of lower symmetry was looked for, except any that an order of spins or orbitals brings, so the crystal may be unstable against one.", "The values with spin–orbit coupling rest on a further run, with no atom moved. All the others leave it out. In our tests on six compounds, our DFT code and VASP differed by 0.01 eV per atom on average in the coupling's effect on the formation energy.", "The hull is built from a list of measured and predicted phases of these elements, in the same method. Most of those were relaxed by a learned potential and then loosely by DFT, which in a few left the potential's cell as it was.", "In our tests the cohesive energies of 22 transition metals missed by 0.4 eV per atom on average, and a compound carries its elements' errors in proportion.", "The states at the Fermi level are averaged over about 0.1 eV.", "A label such as Pt1 counts that element's sites, in the structure's order.", "The formation energy is relative to bcc Ta, fcc Pt and fcc Cu.", "Our list of phases has no other structure of this formula, so none was compared."], "structure": {"cell": {"a": 3.944, "c": 7.721}, "sites": [["Ta", "1a", 0, 0, 0], ["Pt", "1c", 0.5, 0.5, 0], ["Pt", "1d", 0.5, 0.5, 0.5], ["Pt", "4i", 0, 0.5, 0.2499], ["Cu", "1b", 0, 0, 0.5]], "relaxed_in": "r²SCAN", "before_relaxation": {"source": "a guess, made by putting other elements into another crystal's structure, and relaxing or resizing it with learned potentials", "space_group": "P4/mmm", "cell": {"a": 3.939, "c": 7.756}, "sites": [["Ta", "1a", 0, 0, 0], ["Pt", "1c", 0.5, 0.5, 0], ["Pt", "1d", 0.5, 0.5, 0.5], ["Pt", "4i", 0, 0.5, 0.2494], ["Cu", "1b", 0, 0, 0.5]]}}, "values": {"formation_energy_eV_per_atom": -0.507, "energy_above_hull_meV_per_atom": 0, "cohesive_energy_eV_per_atom": 6.25, "band_gap_eV": 0.0, "states_at_fermi_level_per_eV_per_atom": 0.79, "unenhanced_sommerfeld_coefficient_mJ_per_K2_per_mol_of_atoms": 1.86, "density_g_per_cm3": 19.56, "volume_Å3_per_atom": 15.01, "magnetic_order": "none", "formation_energy_with_spin_orbit_eV_per_atom": -0.488, "band_gap_with_spin_orbit_eV": 0.0, "states_at_fermi_level_with_spin_orbit_per_eV_per_atom": 0.76, "dimensions_of_bonding": 3, "is_polar": false, "nearest_neighbours_Å": {"Pt–Cu": 2.76, "Pt–Pt": 2.76, "Ta–Pt": 2.76}, "neighbours": {"Ta": "12 Pt (8 at 2.76 and 4 at 2.79 Å) [cuboctahedron]", "Pt1": "8 Pt at 2.76 Å and 4 Ta at 2.79 Å [cuboctahedron]", "Pt2": "8 Pt at 2.76 Å and 4 Cu at 2.79 Å [cuboctahedron]", "Pt3": "2 Ta at 2.76 Å, 8 Pt (4 at 2.76 and 4 at 2.79 Å) and 2 Cu at 2.76 Å [cuboctahedron]", "Cu": "12 Pt (8 at 2.76 and 4 at 2.79 Å) [cuboctahedron]"}, "shortest_distances_of_other_pairs_Å": {"Ta–Cu": 3.86, "Ta–Ta": 3.94, "Cu–Cu": 3.94}, "lowest_mixture_of_other_formulas": [{"formula": "Ta2Pt9Cu", "space_group": "P4/mmm", "share_of_atoms": 0.562, "formation_energy_eV_per_atom": -0.588, "structure_is_from": "Alexandria"}, {"formula": "TaPt8", "space_group": "I4/mmm", "share_of_atoms": 0.281, "formation_energy_eV_per_atom": -0.445, "structure_is_by_analogy": true}, {"formula": "PtCu", "space_group": "R-3m", "share_of_atoms": 0.156, "formation_energy_eV_per_atom": -0.184, "structure_is_from": "the Materials Project"}], "energy_above_that_mixture_meV_per_atom": -22}, "notes_on_the_results": {"notes": ["The relaxed crystal is itself among the listed phases, one built by analogy with a form of TaPd₆Cu.", "No lower state came from starting with parallel or opposed spins."]}, "run_times": {"relaxation_and_ground_state": ["The learned potential PET-MAD, first guess at the structure, which DFT may not use (8 atoms): 11 s on 4 vCPUs (AMD EPYC).", "Our DFT code, r²SCAN single point, 12 runs: from 7 s (8 atoms, 294 k-points, light settings) to 39 s (16 atoms, 196 k-points, spin-polarised, light settings) on 4 vCPUs (AMD EPYC), summing to 2.9 min.", "Our DFT code, r²SCAN relaxation (8 atoms, 294 k-points, 5 steps): 14 s on 4 vCPUs (AMD EPYC).", "Our DFT code, r²SCAN single point with band energies (8 atoms, 384 k-points, bands at 186 k-points): 17 s on 4 vCPUs (AMD EPYC).", "Our DFT code, r²SCAN single point with density of states (8 atoms, 144 k-points, 1,152-point k-mesh for the density of states): 15 s on 4 vCPUs (AMD EPYC).", "Our DFT code, r²SCAN+SOC single point with density of states (8 atoms, 144 k-points, 1,152-point k-mesh for the density of states): 15 s on 16 vCPUs (AMD EPYC).", "Together these used 19 vCPU-minutes."]}}